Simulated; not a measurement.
{"formula": "Mg8NiIn2", "space_group": "Immm", "property": "orbital make-up of the electronic states", "method": {"name": "r²SCAN, with Löwdin's projections of the states", "program": "our DFT code", "known_error": "In our tests on 61 crystals, our DFT code and VASP agreed within 0.05 eV on a centre and 1 point on a share nine times in ten, but another choice of orbitals often changes a share by 10 to 60% of itself, and typically moves a centre by 0.1 eV, or by 0.3 for an early metal's d and 0.7 for a metal's p."}, "notes": ["Our DFT code projects the states on free atoms' orbitals, made orthogonal by Löwdin's method, and our own script averages over energy, so counts and shares are approximate.", "A shell's centre is the mean energy of the middle 80% of its filled states, over all its element's atoms, and its marks are the means around their 10% and 90% points. Its count includes its share of the bonds, so a formally empty shell has one too.", "Energies are from the Fermi level, and states are counted down to −12 eV, or −17 for In 5s and In 5p. A shell may have gaps between its marks, so its centre is a mean and needn't be a level. Weight in a distant band can pull a mark far out, and the centre too.", "Densities of states are of both spins, and are converged to about 5%, except beside narrow peaks and in dips. Those at the Fermi level are averaged over about 0.1 eV, so beside a steep edge they take in its tail.", "These states are calculated without spin–orbit coupling, which would split In 5p."], "caution": "Some of these results are doubtful; see the notes after them.", "values": {"filled_shells": {"Ni 3d": {"electrons_per_atom": 9.2, "centre_eV": -1.63, "lower_mark_eV": -2.2, "upper_mark_eV": -1.1}, "In 5s": {"electrons_per_atom": 1.7, "centre_eV": -5.82, "lower_mark_eV": -7.8, "upper_mark_eV": -2.2}, "In 5p": {"electrons_per_atom": 3.8, "centre_eV": -2.47, "lower_mark_eV": -4.9, "upper_mark_eV": -0.6}}, "states_at_the_fermi_level_per_eV_per_atom": 0.37, "mean_states_per_eV_per_atom_in_ranges_from_the_fermi_level": {"−1.5 to 0 eV": 0.51, "−0.3 to 0 eV": 0.33, "0 to 0.3 eV": 0.33, "0 to 1.5 eV": 0.34}, "shares_at_the_fermi_level_percent": {"In 5p": 33, "Ni 3d": 7, "In 5s": 3, "the rest": 56}, "states_at_the_fermi_level_per_eV_per_atom_of_its_element": {"Ni 3d": 0.29, "In 5s": 0.066, "In 5p": 0.67}}, "structure": {"cell": {"a": 4.84, "b": 6.643, "c": 14.352}, "sites": [["Mg", "4g", 0, 0.229, 0], ["Mg", "4i", 0, 0, 0.1832], ["Mg", "8l", 0, 0.2441, 0.3703], ["Ni", "2b", 0, 0.5, 0.5], ["In", "4j", 0.5, 0, 0.3197]], "relaxed_in": "r²SCAN", "starting_structure": "a calculated one from the Alexandria database"}, "ground_state": {"method": "r²SCAN", "program": "our DFT code", "energy_above_hull_meV_per_atom": 24, "magnetic_order": "none"}, "notes_on_the_results": {"notes": ["Within 1.5 eV of the Fermi level the density of states, per eV and atom and averaged over about 0.1 eV, is highest (1.12) at the lower end of that range. Within 1.5 eV of the Fermi level it is lowest (0.30) at +0.65 eV.", "The rest of the states lies in shells that aren't named, such as most elements' outer s, or in no orbital, as between the atoms. At the Fermi level it is so large that the named shells are a poor description. Most metals' empty p shells aren't projected on, so their neighbours' counts and shares take in part of that weight."]}, "run_times": {"this_property": ["Our DFT code, r²SCAN single point with density of states (11 atoms, 8×8×8 k-mesh, 14×14×14 k-mesh for the density of states): 44 s on 16 vCPUs (AMD EPYC)."]}}